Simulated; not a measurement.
{"formula": "HfCr2", "space_group": "P6_3/mmc", "property": "electric field gradients and quadrupole couplings", "method": {"name": "r²SCAN", "program": "dft", "known_error": "In our tests on 74 crystals, none a known magnet or with a U, 83 quadrupole couplings lay typically 10% from the measured ones, but small ones can be far off, and in four salts with nearly degenerate d orbitals Fe's Mössbauer splittings were mostly 1.6 to 3 times too large."}, "notes": ["The gradients are for atoms at rest. Vzz is the tensor's principal value of largest size. A coupling is the size of eQVzz/h, for the isotope's tabulated quadrupole moment Q (Stone, IAEA, INDC(NDS)-0833, 2021). A site's number counts its element's sites in the structure's order.", "Spin–orbit coupling is left out, which can move the gradients at and beside Hf. In our tests it moved some heavy elements' by next to nothing, and Bi's in Bi₂Se₃ by over half.", "The remaining notes are on the crystal's structure and ground state.", "r²SCAN puts the magnetic metals Cr, Fe and Co too low in energy beside many of their compounds, so one that has been made can seem unstable, most of all where that element is among its competing phases.", "r²SCAN can give a metal moments that are too large, or that the real one lacks, and can choose the wrong order."], "caution": "Some of these results are doubtful; see the notes after them.", "structure": {"cell": {"a": 5.058, "c": 8.11}, "sites": [["Hf", "4f", "1/3", "2/3", 0.061], ["Cr", "2a", 0, 0, 0], ["Cr", "6h", 0.8306, 0.6612, 0.25]], "relaxed_in": "r²SCAN", "starting_structure": "a calculated one from the Materials Project"}, "values": {"sites": {"Hf": {"Vzz_1e21_V_per_m2": 3.19, "asymmetry": 0.01, "isotope": "177Hf", "quadrupole_coupling_size_MHz": 260, "highest_NQR_line_MHz": 55.6}, "Cr1": {"Vzz_1e21_V_per_m2": -1.15, "asymmetry": 0.23, "Vzz_axis": "at 43° to its shortest bond (to Cr)", "isotope": "53Cr", "quadrupole_coupling_size_MHz": 4.15, "highest_NQR_line_MHz": 2.1}, "Cr2": {"Vzz_1e21_V_per_m2": 0.97, "asymmetry": 0.68, "isotope": "53Cr", "quadrupole_coupling_size_MHz": 3.5, "highest_NQR_line_MHz": 1.88}}}, "ground_state": {"method": "r²SCAN", "program": "dft", "energy_above_hull_meV_per_atom": 107, "magnetic_order": "antiferromagnetic"}, "notes_on_the_results": {"notes": ["By Löwdin's projections, Cr1's d orbitals hold 5.17 electrons, and dxy + dx²−y² − (dxz + dyz)/2 − dz² is −0.05, with z along the axis of Vzz; Cr2's d orbitals hold 5.16 electrons, and dxy + dx²−y² − (dxz + dyz)/2 − dz² is +0.02, with z along the axis of Vzz. These counts move charge from anions to cations, so they compare only between sites with like neighbours, and to about 0.03 electron. A positive imbalance makes Vzz more positive, but uneven p orbitals, which aren't counted, often outweigh it.", "At Hf, a coarser mesh of k-points may change the gradient by up to a quarter, or by 0.04 × 10²¹ V/m² where it is small.", "The gradients are those of the magnetic state, whose order, uneven filling of the orbitals or slight distortion can give a site a gradient or an asymmetry that the structure's symmetry forbids. Where it makes a site's atoms differ, the largest is given. Vzz runs from −0.93 to +0.97 at Cr2. An NQR line leaves out the hyperfine field of that order, which would split it.", "The remaining notes are on the crystal's structure and ground state.", "Another structure of this formula, one from the Materials Project in space group Fd-3m, lies 22 meV per atom below the crystal.", "In its magnetic order, a distortion strains the crystal by up to 0.4%, which is averaged out in the structure that is given."]}, "run_times": {"this_property": ["r²SCAN single point with electric field gradients, 2 runs (24 atoms, spin-polarised): 1.7 min (240 k-points) and 2.9 min (540 k-points) on 16 vCPUs (AMD EPYC).", "r²SCAN single point (24 atoms, 300 k-points, spin-polarised): 2.6 min on 16 vCPUs (AMD EPYC).", "Together these used 1.9 vCPU-hours."]}}